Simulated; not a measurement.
{"material": "amorphous SiO₂/largely crystalline HfO₂ with an oxide layer of Sn, at 3.6×10¹⁴ cations/cm²", "family": "thinner and thicker dipole layers between amorphous silica and largely crystalline hafnia", "design": {"dopant": "Sn", "codopant": null, "share": 50, "cations": 4}, "added_cations_1e14_per_cm2": {"Sn": 3.63}, "method": "Learned potentials made this structure. NEP89 quenched the two films, and PET-MAD relaxed them, and then, with every mass set to 25 u, melted the middle of the stack at 5000 K, held it at 3200 K for 4.5 ps, cooled it to 1400 K in 9 ps and then to 100 K, and relaxed it. r²SCAN at 500 eV (PAW, Γ point, dipole correction) then relaxed it for up to 12 steps, towards 0.12 eV/Å. Atoms tagged 0 stayed where the potentials put them, and those tagged 2 moved as one body. The undoped stacks' and crystalline oxides' values were calculated beforehand in the DFT code, with the same PAW files. A threshold shift is the vacuum step of a blank, which is the same stack with a layer of HfO₂, less this stack's. The blank's layer has as many cations as this one. What HSE06 adds to the blank is taken from a blank with eight. No cell was tested for whether bonds still join the silica to the hafnia.", "check_against_measurements": "At this dose the method failed its check. With La, Al and Y, mean shifts from the blank were 0.165 V off, where predicting no shift gives 0.166, though the three came out in the measured order. From the stack with no layer, which wasn't the check's zero, they were 0.05 V off. The measured values were interpolated or scaled from other doses, and the other elements and quantities are unchecked at this one. No measured shift was compared for Sn.", "limits": "There is no silicon channel, gate metal or fixed charge, and the layer was put at the interface by hand. The potentials have no explicit long-range electrostatics. PET-MAD's energies favour large dipoles more than r²SCAN's do, so it probably exaggerates differences between layers. The slab's free faces can set its gap. The melt's height is fixed by an assumed volume for each oxide, which the added thickness mostly repeats.", "note": "This is one small glass. Its step scatters from glass to glass by 0.6 to 1.2 V, depending on the layer, so only the mean of many is a prediction. A state's shares are as the DFT code divides it among the atoms, and another division would give other shares.", "zero_of_the_shifts": "The blank only adds HfO₂ to HfO₂, which should shift nothing, yet its vacuum step lies 0.21 ± 0.05 V from that of the stack with no layer, for an unknown cause. So the zero of these shifts is unsure by about that much, and those from the blank were mostly more negative than the measured ones. This layer's mean shift is negative from the blank and positive from the stack with no layer, so the calculation doesn't show which way it moves a threshold.", "threshold_shift_of_all_cells_V": {"mean": -0.082, "standard_error": 0.066, "cells": 118, "mean_from_the_stack_with_no_layer": 0.111}, "r2SCAN": {"vacuum_step_hafnia_less_silica_eV": -0.466, "slab_gap_eV": 2.149, "highest_filled_state_shares": {"O": 0.95, "Si": 0.0, "Hf": 0.05, "Sn": 0.0}, "lowest_empty_state_shares": {"O": 0.54, "Si": 0.02, "Hf": 0.02, "Sn": 0.42}, "threshold_shift_V": -0.521, "largest_force_left_eV_per_angstrom": 0.111, "dopants": {"Sn": {"effective_coordination_number": 4.23, "oxygen_bond_angstrom": 1.988, "share_of_its_oxygens_on_Si": 0.33, "share_of_its_oxygens_on_Hf": 0.42}}, "Si_O_Si_bridges": 46, "oxygens_on_one_Si": 4, "O_O_bonds": 0}, "structure_from_the_learned_potentials": {"cell_angstrom": [10.5, 10.5, 28.0], "elements": "O O O O O O Si O O O O Si O Si O O O O O O Si Si O O O Si O O Si Si O O Si O O O Si Si O O O Si O Si O Si O O O O O Si Si Si O O Si Si O Si O Si O Si O O O Si O O O Si O O O Hf O O O Hf Hf Hf O O O Hf Hf O O O O O O O O O O O Hf O O Hf O Hf O Hf O O Hf Hf O O Hf O O Hf Hf Hf O O O O O Hf Hf Hf O O O O O O Hf O O O Hf Hf O O Hf Hf O O O O O O Sn O Sn Sn O O O Sn", "tags": "100011010110110101000100011010111101001101001011100110001101101100100010121122221211212212122221111112212112212121122112222121111212211211122212111111111111", "positions_angstrom": [[10.43, 5.955, 12.611], [0.661, 9.747, 8.192], [6.392, 0.08, 5.927], [7.056, 6.276, 7.817], [8.594, 1.752, 12.304], [6.526, 4.571, 9.73], [3.548, 4.322, 8.439], [1.514, 0.706, 12.511], [1.014, 5.761, 5.569], [1.627, 9.366, 10.601], [1.921, 4.236, 16.649], [2.032, 4.522, 5.868], [6.208, 6.613, 12.915], [6.586, 9.386, 9.958], [0.21, 8.219, 6.074], [8.691, 2.133, 9.519], [8.786, 9.761, 6.917], [3.582, 5.103, 9.857], [6.623, 9.384, 8.341], [3.448, 2.837, 9.086], [7.683, 5.137, 8.748], [4.82, 9.861, 12.15], [4.848, 4.446, 7.47], [6.923, 8.059, 5.992], [3.56, 4.6, 5.216], [10.233, 6.284, 9.554], [4.968, 4.274, 11.914], [0.083, 6.417, 7.981], [1.518, 10.416, 9.409], [8.781, 2.547, 7.941], [6.955, 7.961, 10.666], [2.882, 2.77, 11.39], [1.806, 9.595, 12.186], [3.349, 9.234, 12.556], [0.452, 0.403, 5.814], [0.494, 3.289, 12.0], [10.4, 6.648, 6.37], [6.131, 1.59, 6.494], [0.713, 5.157, 10.189], [8.599, 7.892, 12.696], [1.228, 3.154, 5.419], [0.846, 4.89, 11.786], [7.602, 1.926, 7.054], [0.953, 1.858, 6.38], [10.27, 7.568, 10.553], [5.069, 4.354, 5.863], [8.732, 5.771, 9.77], [5.112, 9.763, 10.54], [6.482, 2.31, 10.89], [2.431, 1.623, 6.99], [10.278, 2.245, 7.434], [1.445, 2.015, 11.503], [7.913, 1.525, 10.84], [3.51, 1.493, 8.182], [5.62, 2.829, 5.543], [5.017, 1.381, 7.648], [6.998, 7.863, 12.314], [6.41, 3.887, 11.185], [8.871, 6.285, 5.884], [3.451, 4.298, 11.294], [0.982, 1.34, 10.07], [7.275, 6.494, 6.225], [7.502, 4.364, 12.295], [10.098, 7.537, 12.183], [2.263, 4.556, 7.48], [8.531, 4.134, 7.81], [7.679, 10.464, 10.511], [10.399, 9.663, 6.747], [6.222, 5.468, 5.47], [3.064, 0.186, 8.991], [0.697, 8.575, 12.825], [7.186, 9.444, 6.806], [5.898, 6.676, 17.05], [4.041, 10.205, 22.772], [4.124, 9.113, 18.846], [9.264, 8.009, 18.649], [9.277, 2.558, 20.77], [7.537, 7.765, 22.726], [7.543, 10.208, 22.774], [5.788, 3.806, 22.354], [5.752, 2.862, 18.577], [7.54, 1.148, 21.249], [1.639, 1.689, 16.847], [0.513, 9.127, 18.962], [4.038, 2.512, 22.721], [0.433, 0.071, 17.562], [4.043, 6.392, 21.248], [9.29, 0.028, 20.96], [9.235, 1.406, 17.21], [4.037, 4.955, 22.779], [9.351, 6.68, 17.108], [2.283, 2.552, 20.769], [0.543, 4.952, 22.784], [9.285, 7.806, 20.768], [5.792, 0.029, 20.957], [6.154, 2.983, 14.163], [5.852, 4.204, 17.056], [2.87, 2.926, 14.092], [2.212, 2.787, 18.593], [7.579, 6.603, 19.042], [7.552, 1.418, 19.166], [5.792, 9.057, 22.346], [5.786, 2.556, 20.766], [4.154, 5.51, 17.131], [7.538, 4.957, 22.783], [9.288, 2.815, 18.649], [3.868, 3.931, 18.502], [0.533, 2.51, 22.724], [9.287, 3.807, 22.358], [5.841, 7.966, 18.618], [5.792, 5.276, 20.964], [3.902, 1.413, 18.94], [7.54, 6.395, 21.254], [4.133, 6.623, 19.036], [5.93, 9.43, 17.098], [2.294, 9.054, 22.347], [0.544, 6.389, 21.251], [7.57, 0.122, 17.611], [2.27, 9.665, 17.238], [2.299, 7.801, 20.762], [7.532, 2.514, 22.727], [4.047, 7.763, 22.719], [9.291, 5.28, 20.972], [2.352, 8.096, 18.645], [4.04, 1.143, 21.246], [0.496, 5.488, 17.539], [0.51, 6.66, 19.157], [7.563, 9.168, 19.01], [0.55, 1.374, 19.134], [0.548, 7.76, 22.718], [5.92, 1.433, 17.205], [2.291, 5.274, 20.961], [9.291, 9.059, 22.352], [0.604, 3.96, 18.946], [7.755, 4.822, 15.018], [0.541, 10.201, 22.777], [7.617, 5.31, 17.291], [4.236, 0.06, 17.348], [10.028, 2.813, 14.623], [2.288, 0.026, 20.958], [0.539, 1.142, 21.251], [2.289, 3.806, 22.354], [3.95, 0.513, 15.447], [5.792, 7.805, 20.762], [7.552, 3.915, 18.821], [4.324, 5.389, 15.114], [6.113, 9.142, 12.856], [2.276, 6.673, 17.203], [5.961, 5.114, 14.13], [9.402, 4.196, 17.131], [4.51, 1.842, 14.201], [8.316, 3.185, 13.731], [4.803, 0.909, 12.545], [9.258, 9.444, 17.11], [2.404, 5.164, 12.178], [1.348, 2.901, 15.287]]}, "structure_after_r2SCAN": {"cell_angstrom": [10.5, 10.5, 28.0], "elements": "O O O O O O Si O O O O Si O Si O O O O O O Si Si O O O Si O O Si Si O O Si O O O Si Si O O O Si O Si O Si O O O O O Si Si Si O O Si Si O Si O Si O Si O O O Si O O O Si O O O Hf O O O Hf Hf Hf O O O Hf Hf O O O O O O O O O O O Hf O O Hf O Hf O Hf O O Hf Hf O O Hf O O Hf Hf Hf O O O O O Hf Hf Hf O O O O O O Hf O O O Hf Hf O O Hf Hf O O O O O O Sn O Sn Sn O O O Sn", "tags": "100011010110110101000100011010111101001101001011100110001101101100100010121122221211212212122221111112212112212121122112222121111212211211122212111111111111", "positions_angstrom": [[10.48, 5.946, 12.6], [0.661, 9.747, 8.192], [6.392, 0.08, 5.927], [7.056, 6.276, 7.817], [8.695, 1.59, 12.206], [6.551, 4.509, 9.712], [3.548, 4.322, 8.439], [1.511, 0.674, 12.491], [1.014, 5.761, 5.569], [1.634, 9.341, 10.586], [2.174, 3.709, 16.554], [2.032, 4.522, 5.868], [6.338, 6.465, 12.939], [6.595, 9.28, 9.952], [0.21, 8.219, 6.074], [8.714, 2.059, 9.486], [8.786, 9.761, 6.917], [3.61, 5.086, 9.866], [6.623, 9.384, 8.341], [3.448, 2.837, 9.086], [7.683, 5.137, 8.748], [4.825, 9.74, 12.117], [4.848, 4.446, 7.47], [6.923, 8.059, 5.992], [3.56, 4.6, 5.216], [10.244, 6.274, 9.556], [5.019, 4.165, 11.878], [0.083, 6.417, 7.981], [1.521, 10.404, 9.408], [8.781, 2.547, 7.941], [6.978, 7.853, 10.651], [2.883, 2.734, 11.362], [1.811, 9.566, 12.171], [3.34, 9.169, 12.536], [0.452, 0.403, 5.814], [0.499, 3.28, 11.96], [10.4, 6.648, 6.37], [6.131, 1.59, 6.494], [0.75, 5.169, 10.183], [8.62, 7.864, 12.69], [1.228, 3.154, 5.419], [0.89, 4.877, 11.778], [7.602, 1.926, 7.054], [0.953, 1.858, 6.38], [10.269, 7.562, 10.55], [5.069, 4.354, 5.863], [8.746, 5.748, 9.772], [5.107, 9.608, 10.511], [6.522, 2.204, 10.835], [2.431, 1.623, 6.99], [10.278, 2.245, 7.434], [1.448, 1.993, 11.488], [7.943, 1.411, 10.778], [3.51, 1.493, 8.182], [5.62, 2.829, 5.543], [5.017, 1.381, 7.648], [7.028, 7.75, 12.302], [6.45, 3.776, 11.144], [8.871, 6.285, 5.884], [3.491, 4.246, 11.293], [0.978, 1.32, 10.061], [7.275, 6.494, 6.225], [7.56, 4.202, 12.262], [10.116, 7.514, 12.182], [2.263, 4.556, 7.48], [8.531, 4.134, 7.81], [7.694, 10.351, 10.494], [10.399, 9.663, 6.747], [6.222, 5.468, 5.47], [3.064, 0.186, 8.991], [0.694, 8.57, 12.83], [7.186, 9.444, 6.806], [6.126, 6.154, 16.881], [4.274, 9.65, 22.604], [4.356, 8.586, 18.682], [9.498, 7.484, 18.488], [9.51, 2.003, 20.603], [7.77, 7.21, 22.559], [7.776, 9.652, 22.607], [6.022, 3.251, 22.187], [5.98, 2.317, 18.421], [7.773, 0.592, 21.082], [1.813, 1.173, 16.676], [0.748, 8.598, 18.79], [4.272, 1.957, 22.554], [0.66, -0.472, 17.38], [4.276, 5.837, 21.081], [9.523, -0.527, 20.793], [9.461, 0.875, 17.025], [4.271, 4.4, 22.612], [9.583, 6.148, 16.968], [2.516, 1.997, 20.602], [0.777, 4.397, 22.616], [9.518, 7.251, 20.601], [6.025, -0.526, 20.79], [6.36, 2.721, 14.074], [6.063, 3.68, 16.914], [3.01, 2.614, 14.008], [2.426, 2.248, 18.454], [7.802, 6.072, 18.887], [7.79, 0.867, 18.99], [6.026, 8.502, 22.179], [6.019, 2.0, 20.599], [4.352, 4.978, 17.028], [7.772, 4.402, 22.616], [9.509, 2.264, 18.488], [4.09, 3.39, 18.376], [0.767, 1.955, 22.557], [9.52, 3.252, 22.191], [6.068, 7.446, 18.448], [6.025, 4.721, 20.797], [4.14, 0.869, 18.757], [7.773, 5.84, 21.087], [4.371, 6.087, 18.866], [6.146, 8.902, 16.91], [2.527, 8.499, 22.179], [0.777, 5.834, 21.084], [7.803, -0.416, 17.426], [2.513, 9.145, 17.06], [2.532, 7.246, 20.595], [7.766, 1.958, 22.559], [4.28, 7.208, 22.552], [9.525, 4.725, 20.804], [2.579, 7.58, 18.484], [4.273, 0.588, 21.079], [0.719, 4.958, 17.408], [0.741, 6.131, 19.0], [7.787, 8.634, 18.826], [0.782, 0.823, 18.963], [0.782, 7.205, 22.551], [6.167, 0.915, 17.022], [2.525, 4.719, 20.794], [9.524, 8.503, 22.184], [0.828, 3.42, 18.8], [7.978, 4.546, 14.92], [0.775, 9.646, 22.61], [7.838, 4.794, 17.184], [4.469, -0.464, 17.176], [10.205, 2.519, 14.471], [2.521, -0.529, 20.79], [0.772, 0.587, 21.084], [2.523, 3.25, 22.187], [4.147, 0.195, 15.318], [6.026, 7.249, 20.595], [7.771, 3.367, 18.675], [4.499, 4.942, 14.992], [6.091, 8.988, 12.837], [2.495, 6.156, 17.06], [6.17, 4.876, 14.059], [9.62, 3.662, 16.993], [4.7, 1.631, 14.189], [8.484, 2.965, 13.642], [4.877, 0.795, 12.461], [9.492, 8.9, 16.94], [2.448, 5.111, 12.187], [1.498, 2.43, 15.187]]}, "run_times": ["melt and quench of 2 cells with the learned potential PET-MAD, 64 runs (156 atoms): 2,024 to 5,084 s each on 4 vCPUs (AMD EPYC, Intel Xeon).", "r²SCAN relaxation, 128 runs (156 atoms): 91 to 918 s each on 16 vCPUs (AMD EPYC, Intel Xeon).", "HSE06 single point, 4 runs (156 atoms): 401 to 711 s each on 16 vCPUs (AMD EPYC, Intel Xeon)."]}